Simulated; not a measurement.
{"formula": "KNa2ZnF5", "space_group": "Immm", "property": "band gap", "method": {"name": "HSE06, without phonons or spin–orbit coupling, but for the values that name the coupling", "program": "dft"}, "notes": ["Coordinates of k are in the reciprocal axes of the conventional cell."], "values": {"band_gap_eV": 6.86, "gap_type": "indirect", "valence_top_at": "zone-boundary point k = (0.5, 0.5, 0)", "conduction_bottom_at": "Γ", "least_direct_gap_eV": 7.15, "least_direct_gap_at": "Γ", "band_gap_with_spin_orbit_eV": 6.85}, "structure": {"cell": {"a": 3.925, "b": 5.753, "c": 10.922}, "sites": [["K", "2a", 0, 0, 0], ["Na", "4j", 0.5, 0, 0.2868], ["Zn", "2c", 0.5, 0.5, 0], ["F", "2d", 0.5, 0, 0.5], ["F", "8l", 0, 0.2388, 0.3639]], "relaxed_in": "r²SCAN", "starting_structure": "a calculated one from the Alexandria database"}, "ground_state": {"method": "r²SCAN", "program": "dft", "energy_above_hull_meV_per_atom": 44, "band_gap_eV": 5.16, "magnetic_order": "none"}, "notes_on_the_results": {"notes": ["The gap with spin–orbit coupling is HSE06's, less the 0.01 eV that the coupling takes from the gap in r²SCAN on this structure."], "on_the_method": {"known_error": "In our tests on 19 halides to which it gave over 6 eV, HSE06 was 2 eV narrower than the measured gap on average."}}, "run_times": {"this_property": ["HSE06 single point with band energies (9 atoms, 48 k-points, bands at 2 k-points): 21 s on 16 vCPUs (Intel Xeon).", "r²SCAN+SOC single point with band energies (9 atoms, 80 k-points, with a search for the band edges over many further k-points): 10 s on 16 vCPUs (Intel Xeon).", "Together these used 8.3 vCPU-minutes.", "Of these, the runs added for a study of the band edges with spin–orbit coupling (methods run: r²SCAN+SOC) used 2.7 vCPU-minutes.", "A calculation may also rest on runs that weren't added for it."]}}